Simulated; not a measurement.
{"formula": "Sc3Pd4In4", "space_group": "Immm", "property": "electric field gradients and quadrupole couplings", "method": {"name": "r²SCAN", "program": "our DFT code", "known_error": "In our tests on 74 crystals, 83 quadrupole couplings of various elements lay typically 10% from the measured ones, and within 25% four times in five, though small ones can be far off."}, "notes": ["The gradients are for atoms at rest. Vzz is the tensor's principal value of largest size. A coupling is the size of eQVzz/h, for the isotope's tabulated quadrupole moment Q (Stone, IAEA, INDC(NDS)-0833, 2021). A site's number counts its element's sites in the structure's order.", "Spin–orbit coupling is left out, which can move the gradients at and beside In. In our tests it moved some heavy elements' by next to nothing, and Bi's in Bi₂Se₃ by over half."], "caution": "Some of these results are doubtful; see the notes after them.", "structure": {"cell": {"a": 3.387, "b": 7.871, "c": 16.245}, "sites": [["Sc", "2a", 0, 0, 0], ["Sc", "4j", 0.5, 0, 0.3982], ["Pd", "4h", 0, 0.1946, 0.5], ["Pd", "4i", 0, 0, 0.2551], ["In", "8l", 0, 0.3082, 0.3397]], "relaxed_in": "r²SCAN", "starting_structure": "a guess, made by putting other elements into a known structure and scaling its cell"}, "values": {"sites": {"Sc1": {"Vzz_1e21_V_per_m2": 4.26, "asymmetry": 0.05, "isotope": "45Sc", "quadrupole_coupling_size_MHz": 22.7, "highest_NQR_line_MHz": 4.86}, "Sc2": {"Vzz_1e21_V_per_m2": 3.13, "asymmetry": 0.12, "isotope": "45Sc", "quadrupole_coupling_size_MHz": 16.6, "highest_NQR_line_MHz": 3.56}, "Pd1": {"Vzz_1e21_V_per_m2": 9.32, "asymmetry": 0.34, "isotope": "105Pd", "quadrupole_coupling_size_MHz": 149, "highest_NQR_line_MHz": 43.7}, "Pd2": {"Vzz_1e21_V_per_m2": -2.02, "asymmetry": 0.87, "isotope": "105Pd", "quadrupole_coupling_size_MHz": 32.3, "highest_NQR_line_MHz": 8.72}, "In": {"Vzz_1e21_V_per_m2": -11.2, "asymmetry": 0.65, "Vzz_axis": "at 41° to its shortest bond (to Pd)", "isotope": "115In", "quadrupole_coupling_size_MHz": 209, "highest_NQR_line_MHz": 33.6}}}, "ground_state": {"method": "r²SCAN", "program": "our DFT code", "energy_above_hull_meV_per_atom": 96, "magnetic_order": "none"}, "notes_on_the_results": {"notes": ["By Löwdin's projections, In's p orbital along the axis of Vzz holds 0.86 electrons, and the two across it 0.72 each on average. These counts move charge from anions to cations, so they compare only between sites with like neighbours, and to about 0.03 electron. In our tests an imbalance of under 0.2 electron followed the gradient poorly.", "The gradient at Pd1 and Pd2 is what is left of large parts that cancel. In our repeats of gradients over 0.3 × 10²¹ V/m² that passed our other checks, our DFT code's and VASP's sizes differed by over a quarter at 3 of 36 sites of Pd and 12 of 55 of Pt.", "At Sc1, Sc2, Pd1 and Pd2, a coarser mesh of k-points may change the gradient by up to a quarter, or by 0.04 × 10²¹ V/m² where it is small.", "Where the asymmetry is near 1, Vzz's sign and axis say little.", "The remaining notes are on the crystal's structure and ground state.", "The crystal's relaxation moved far from the starting structure."]}, "run_times": {"this_property": ["Our DFT code, r²SCAN single point with electric field gradients (11 atoms, 900 k-points): 15 s on 16 vCPUs (AMD EPYC).", "Our DFT code, r²SCAN single point with electric field gradients (11 atoms, 405 k-points): 26 s on 4 vCPUs (AMD EPYC).", "Our DFT code, r²SCAN single point (11 atoms, 405 k-points): 45 s on 4 vCPUs (AMD EPYC).", "Together these used 8.7 vCPU-minutes."]}}